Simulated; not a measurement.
{"formula": "TlUO3Cl", "space_group": "P2_1/m", "property": "refractive index and optical absorption", "method": {"name": "r²SCAN with spin–orbit coupling, by independent particles, with the shift that would give HSE06's gap without the coupling, and without excitons, local fields or phonons", "program": "dft", "known_error": "In our tests it missed 15 measured gaps of compounds of Tl, Pb or Bi by 0.4 eV on average, mostly too low, and eight refractive indices were 4% too high."}, "notes": ["Each transition is smeared by 0.1 eV, which limits how well an onset is placed.", "In our tests on five halides of Tl or Pb, HSE06's gap with the coupling was 0.4 to 1.0 eV narrower than the measured one.", "The remaining notes are on the crystal's structure and ground state.", "Where empty 5f levels set the gap, that in r²SCAN+rVV10 can be far narrower than a hybrid functional's, and we haven't tested it against measurement.", "With spin–orbit coupling a gap in r²SCAN+rVV10 is usually too narrow, so it needn't be nearer the real one than the gap without."], "caution": "Some of these results are doubtful; see the notes after them.", "values": {"refractive_index_at_long_wavelengths": 2.04, "electronic_permittivity": 4.16, "refractive_index_at_589_nm": 2.11, "refractive_index_at_589_nm_by_polarisation": {"at 35° from c": 2.05, "at 20° from a": 2.11, "along b": 2.17}, "birefringence_at_long_wavelengths": 0.095, "birefringence_at_589_nm": 0.118, "abbe_number": 17, "onset_of_direct_absorption_at_1_per_μm_eV": 3.12, "onset_above_band_gap_eV": 0.03, "onset_of_direct_absorption_at_10_per_μm_eV": 3.56, "direct_absorption_at_589_nm_per_μm": 0, "efficiency_of_an_ideal_solar_cell_0.5_μm_thick_by_direct_absorption_percent": 3.0}, "structure": {"cell": {"a": 7.295, "b": 4.083, "c": 8.34, "beta": 104.4}, "sites": [["Tl", "2e", 0.1439, 0.25, 0.2434], ["U", "2e", 0.3765, 0.25, 0.8196], ["O", "2e", 0.1547, 0.25, 0.8859], ["O", "2e", 0.5531, 0.25, 0.0867], ["O", "2e", 0.588, 0.25, 0.7411], ["Cl", "2e", 0.7911, 0.25, 0.4274]], "relaxed_in": "r²SCAN+rVV10", "starting_structure": "a calculated one, made by putting other elements into a structure from the Materials Project or the Crystallography Open Database and relaxing it with the learned potential PET-OMat"}, "ground_state": {"method": "r²SCAN+rVV10", "program": "dft", "energy_above_hull_meV_per_atom": 14, "magnetic_order": "none"}, "notes_on_the_results": {"notes": ["Every transition is moved up by 1.55 eV, which without the coupling would make the least direct gap 3.47 eV, as in HSE06. The coupling narrows r²SCAN's least direct gap by 0.37 eV, to 1.56 eV, which the shift makes 3.10 eV. It narrows r²SCAN's band gap by 0.37 eV, and the same change turns the 3.46 eV in HSE06 into 3.09 eV.", "Some polarisation reaches 1 per μm at 3.10 eV, and at 3.96 eV all of them do, a spread of 0.86 eV. The first polarisation lies at 32° from c and the last at 19° from a, 89° apart.", "Up to 10 eV, the mean ε₂, smoothed by 0.1 eV, has peaks of 1.8 at 3.7 eV and 4.7 at 8.7 eV.", "Sunlight (AM1.5G) offers 1.4 mA/cm² above the band gap of 3.09 eV, of which a film 500 nm thick on a mirror, with no reflection at its front, absorbs 1.2. With only the radiative loss of a perfect absorber with that gap, a film's efficiency would be 3.0%.", "Without the coupling, by the same functional and shift, absorption would reach 1 per μm at 3.53 eV, which is 0.07 eV above its band gap of 3.46 eV; the spread between polarisations would be 0.79 eV; the index at 589 nm would be 2.10; the Abbe number would be 20.1; a film's efficiency would be 1.2%.", "With an empty 5f shell, the real absorption can begin far under HSE06's gap. UO₃'s begins about 1 eV under it (Wei et al., Chem. Sci. 16, 6744, 2025), and uranyl salts absorb from 2.5 eV (Skrodzki et al., Sci. Rep. 8, 11629, 2018), though our HSE06 gives UO₂F₂ a gap of 5.0 eV. r²SCAN misplaces the f levels of uranium, so the transitions from or to them are unreliable.", "A uranyl group also absorbs light from about 2.5 eV (Skrodzki et al., 2018, Sci. Rep. 8, 11629), by an excitation within the group, which a band gap leaves out."]}, "run_times": {"this_property": ["r²SCAN single point, 2 runs (12 atoms): 8 s (36 k-points) and 17 s (168 k-points) on 4 vCPUs.", "r²SCAN single point with band energies (12 atoms, 36 k-points, bands at 101 k-points): 5 s on 16 vCPUs (AMD EPYC).", "r²SCAN single point with band energies (12 atoms, 36 k-points, bands at 32 k-points): 13 s on 4 vCPUs (Intel Xeon).", "HSE06 single point with band energies (12 atoms, 50 k-points, bands at 6 k-points): 1.9 min on 16 vCPUs (AMD EPYC).", "r²SCAN+SOC single point with band energies (12 atoms, 36 k-points, with a search for the band edges over many further k-points): 11 s on 16 vCPUs (AMD EPYC).", "r²SCAN+SOC single point with independent-particle optics (12 atoms, 72 k-points, 1,944-point k-mesh for the optics, 142 empty bands): 58 min on 32 vCPUs (Intel Xeon).", "r²SCAN single point with independent-particle optics (12 atoms, 72 k-points, 1,944-point k-mesh for the optics, 123 bands): 41 s on 16 vCPUs (AMD EPYC).", "r²SCAN single point with independent-particle optics (12 atoms, 72 k-points, 36-point k-mesh for the optics, 123 bands, k·p interpolation between the k-points): 51 s on 4 vCPUs (AMD EPYC).", "Together these used 32 vCPU-hours."]}}